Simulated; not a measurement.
{"formula": "Zr3Ni2PdZn3", "space_group": "P-62m", "property": "orbital make-up of the electronic states", "method": {"name": "r²SCAN, with Löwdin's projections of the states", "program": "our DFT code", "known_error": "In our tests on 61 crystals, our DFT code and VASP agreed within 0.05 eV on a centre and 1 point on a share nine times in ten, but another choice of orbitals often changes a share by 10 to 60% of itself, and typically moves a centre by 0.1 eV, or by 0.3 for an early metal's d and 0.7 for a metal's p."}, "notes": ["Our DFT code projects the states on free atoms' orbitals, made orthogonal by Löwdin's method, and our own script averages over energy, so counts and shares are approximate.", "A shell's centre is the mean energy of the middle 80% of its filled states, over all its element's atoms, and its marks are the means around their 10% and 90% points. Its count includes its share of the bonds, so a formally empty shell has one too.", "In our tests against measurement (in arXiv:1505.05245 and arXiv:2007.11150), r²SCAN put the d states of Zn and Cd 1.6 to 3.2 eV too high.", "Energies are from the Fermi level, and states are counted down to −12 eV, or −17 for Zr 4d and Zn 3d. A shell may have gaps between its marks, so its centre is a mean and needn't be a level. Weight in a distant band can pull a mark far out, and the centre too.", "Densities of states are of both spins, and are converged to about 5%, except beside narrow peaks and in dips. Those at the Fermi level are averaged over about 0.1 eV, so beside a steep edge they take in its tail.", "The rest of the states lies in shells that aren't named, such as most elements' outer s, or in no orbital, as between the atoms. Most metals' empty p shells aren't projected on, so their neighbours' counts and shares take in part of that weight."], "values": {"filled_shells": {"Zr 4d": {"electrons_per_atom": 3.3, "centre_eV": -2.19, "lower_mark_eV": -5.1, "upper_mark_eV": -0.3}, "Ni 3d": {"electrons_per_atom": 8.8, "centre_eV": -2.31, "lower_mark_eV": -3.1, "upper_mark_eV": -1.4}, "Pd 4d": {"electrons_per_atom": 9.4, "centre_eV": -3.61, "lower_mark_eV": -5.4, "upper_mark_eV": -2.4}, "Zn 3d": {"electrons_per_atom": 9.9, "centre_eV": -7.28, "lower_mark_eV": -7.5, "upper_mark_eV": -7.0}}, "states_at_the_fermi_level_per_eV_per_atom": 0.64, "mean_states_per_eV_per_atom_in_ranges_from_the_fermi_level": {"−1.5 to 0 eV": 0.62, "−0.3 to 0 eV": 0.68, "0 to 0.3 eV": 0.67, "0 to 1.5 eV": 0.54}, "shares_at_the_fermi_level_percent": {"Zr 4d": 51, "Ni 3d": 13, "Pd 4d": 3, "Zn 3d": 1, "the rest": 33}, "states_at_the_fermi_level_per_eV_per_atom_of_its_element": {"Zr 4d": 0.97, "Ni 3d": 0.37, "Pd 4d": 0.16, "Zn 3d": 0.011}}, "structure": {"cell": {"a": 6.993, "c": 3.402}, "sites": [["Zr", "3f", 0.4065, 0, 0], ["Ni", "2d", "1/3", "2/3", 0.5], ["Pd", "1a", 0, 0, 0], ["Zn", "3g", 0.7267, 0, 0.5]], "relaxed_in": "r²SCAN", "starting_structure": "a calculated one from the Open Quantum Materials Database"}, "ground_state": {"method": "r²SCAN", "program": "our DFT code", "energy_above_hull_meV_per_atom": 0, "magnetic_order": "none"}, "notes_on_the_results": {"notes": ["Within 1.5 eV of the Fermi level the density of states, per eV and atom and averaged over about 0.1 eV, is highest (0.78) at +0.30 eV. It stays above half of that from −1.33 to +0.97 eV. Within 1.5 eV of the Fermi level it is lowest (0.27) at +1.10 eV."]}, "run_times": {"this_property": ["Our DFT code, r²SCAN single point with density of states (9 atoms, 360 k-points, 2,299-point k-mesh for the density of states): 69 s on 4 vCPUs (AMD EPYC)."]}}